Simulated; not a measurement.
{"formula": "Ba2Al3Si", "space_group": "Pmm2", "property": "Bader charges", "method": {"name": "r²SCAN, with Bader's analysis of the density", "program": "our DFT code", "known_error": "In our tests on over 100 crystals, our DFT code's and VASP's mean charges of an element differed by 0.01 e in the median, and by about 0.3 e at most, in perchlorates, where our DFT code's match a calculation with all the electrons."}, "notes": ["Sites are numbered by element in the order of the structure's list, and are given only where an element's atoms differ by 0.05 e or more.", "A Bader charge is not an oxidation state: in a salt it's usually smaller, and in an alloy it also counts how the atoms share the space.", "Our own script averages the atoms' charges, and gives any maximum of the density on a bond between two like atoms of a non-metal or metalloid to those atoms.", "Electrons between the atoms, as in an electride, count as an atom's unless the density has a maximum there."], "values": {"mean_charges_e": {"Ba": 1.21, "Al": -0.07, "Si": -2.2}, "charges_of_unlike_sites_e": {"Al1": 0.2, "Al2": -0.31, "Al3": -0.1}, "mean_basin_volumes_Å3": {"Ba": 30.1, "Al": 26.2, "Si": 40.0}}, "structure": {"cell": {"a": 4.456, "b": 5.198, "c": 7.716}, "sites": [["Ba", "1a", 0, 0, 0], ["Ba", "1c", 0.5, 0, 0.4884], ["Al", "1b", 0, 0.5, 0.3235], ["Al", "1b", 0, 0.5, 0.6637], ["Al", "1d", 0.5, 0.5, 0.8331], ["Si", "1d", 0.5, 0.5, 0.1587]], "relaxed_in": "r²SCAN", "starting_structure": "a calculated one from the Alexandria database"}, "ground_state": {"method": "r²SCAN", "program": "our DFT code", "energy_above_hull_meV_per_atom": 15, "magnetic_order": "none"}, "run_times": {"this_property": ["Our DFT code, r²SCAN single point with Bader charges (6 atoms, 480 k-points): 21 s on 4 vCPUs (AMD EPYC)."]}}